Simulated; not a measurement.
{"formula": "Ag2MgFeF7", "space_group": "Imma", "property": "orbital make-up of the electronic states", "method": {"name": "r²SCAN+U (U = 2.5 eV on Fe), with Löwdin's projections of the states", "program": "our DFT code", "known_error": "In our tests on eleven compounds of Cr to Ni, VASP's U, which acts on other orbitals than our DFT code's, gave the d states 1 to 9 points more of the valence edge, in one made the lowest empty state another band's, and moved the d states' centre up by up to 0.4 eV and the anion's p down by up to 0.6 in the five where those were compared, while another choice of orbitals often changes a share by 10 to 60% of itself."}, "notes": ["Our DFT code projects the states on free atoms' orbitals, made orthogonal by Löwdin's method, and our own script averages over energy, so counts and shares are approximate.", "A shell's centre is the mean energy of the middle 80% of its filled states, over all its element's atoms, and its marks are the means around their 10% and 90% points. Its count includes its share of the bonds, so a formally empty shell has one too.", "What a shell has below the lowest energy that is counted, as in the 2s bands of N, O and F, is left out, so its count can be short.", "Energies are from the valence-band top, and states are counted down to −12 eV. A shell may have gaps between its marks, so its centre is a mean and needn't be a level. Weight in a distant band can pull a mark far out, and the centre too.", "The U lowers the filled states of the shell that it acts on and raises the empty ones, so these figures depend on its size.", "The shares of the highest filled and the lowest empty state are means over any states that are degenerate with them. Those within 0.3 eV can differ, since a flatter band nearby can outweigh that state.", "The rest of the states lies in shells that aren't named, such as most elements' outer s, or in no orbital, as between the atoms. Most metals' empty p shells aren't projected on, so their neighbours' counts and shares take in part of that weight.", "The remaining notes are on the crystal's structure and ground state.", "In our tests on five chlorides and bromides, the gap in r²SCAN with a U was up to 1.5 eV too narrow. We have tested no fluoride, whose gap may be several eV too narrow.", "r²SCAN+U can choose the wrong magnetic order, or give one to a crystal that really has none."], "values": {"filled_shells": {"Ag 4d": {"electrons_per_atom": 10.0, "centre_eV": -0.91, "lower_mark_eV": -2.3, "upper_mark_eV": -0.3}, "Fe 3d": {"electrons_per_atom": 5.5, "centre_eV": -6.8, "lower_mark_eV": -8.1, "upper_mark_eV": -3.0}, "F 2p": {"electrons_per_atom": 5.7, "centre_eV": -4.04, "lower_mark_eV": -5.7, "upper_mark_eV": -2.4}}, "shares_within_0.3_eV_of_the_valence_band_top_percent": {"Ag 4d": 81, "F 2p": 17, "Fe 3d": 1, "the rest": 1}, "shares_within_0.3_eV_of_the_conduction_band_bottom_percent": {"Fe 3d": 91, "F 2p": 7, "the rest": 2}, "shares_of_the_highest_filled_state_percent": {"Ag 4d": 79, "F 2p": 19, "Fe 3d": 1, "the rest": 1}, "shares_of_the_lowest_empty_state_percent": {"Fe 3d": 79, "F 2p": 5, "Ag 4d": 1, "the rest": 15}}, "structure": {"cell": {"a": 7.309, "b": 10.3, "c": 7.69}, "sites": [["Ag", "4a", 0, 0, 0], ["Ag", "4c", 0.25, 0.25, 0.25], ["Mg", "4d", 0.25, 0.25, 0.75], ["Fe", "4b", 0, 0, 0.5], ["F", "4e", 0, 0.25, 0.8387], ["F", "8h", 0, 0.0943, 0.2784], ["F", "16j", 0.1928, 0.1155, 0.5734]], "relaxed_in": "r²SCAN+U (U = 2.5 eV on Fe)", "starting_structure": "a guess, made by putting other elements into another crystal's structure, and relaxing or resizing it with learned potentials"}, "ground_state": {"method": "r²SCAN+U", "program": "our DFT code", "energy_above_hull_meV_per_atom": 2, "magnetic_order": "antiferromagnetic"}, "run_times": {"this_property": ["Our DFT code, r²SCAN+U single point with density of states (22 atoms, 5×5×5 k-mesh, 10×10×10 k-mesh for the density of states, spin-polarised): 2.2 min on 16 vCPUs (AMD EPYC)."]}}